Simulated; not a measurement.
{"material": "amorphous Zr₀.₆Mg₀.₄O₁.₃₇N₀.₁₅ on InGaAs₂", "family": "amorphous insulators on silicon, germanium and other cubic channels", "design": {"channel": "InGaAs2", "host": "Zr", "guest": "Mg", "share": 0.4, "nitrogen": 0.1}, "what": "one periodic stack of amorphous Zr₀.₆Mg₀.₄O₁.₃₇N₀.₁₅ and InGaAs₂(001), with two interfaces", "formula": "Ga24In24Mg24Zr36As40N10O93", "method": "A stack is periodic, with two abrupt interfaces on InGaAs₂(001), and has no native oxide, interlayer, hydrogen or fixed charge. Both of the channel's faces end in Ga and In. The insulator has just enough extra anions to take the electrons of the faces' cut bonds. The channel is an unstrained, ordered cell of eight atoms, and not a random alloy. The insulator was melted and quenched between the faces by the learned potential PET-MAD, with every mass set to 25 u, under restraints that keep the channel whole, its back bonds free of anions, the anions apart and the film unpolarised. Then r²SCAN relaxed it for up to about eight steps at one k-point, with the channel's inner planes held, and lined up the two sides by the potentials at their atoms. The insulator's edges are medians over 6 cells of the glass alone, which PET-MAD quenched and r²SCAN relaxed. They are from PBE0 with 1/ε∞ of exact exchange, in one snapshot of PET-MAD's zero-point and 300 K vibrations. The channel's edges are HSE06's at r²SCAN's lattice, with the valence edge raised as spin–orbit coupling raises r²SCAN's. The code is our DFT code, but for the channel's lattice and spin–orbit shift and the glass's ε∞, which are VASP's.", "check_against_measurements": {"summary": "This method failed its check, against internal photoemission from one group on 12 channels and photoemission from seven groups on silicon. Between channels, a change in the insulator's conduction edge over the channel's valence edge was 0.68 eV off (root mean square), where 0.5 was allowed and predicting no change gives 0.70. A change of insulator was 0.69 eV off for electrons, against 0.64, and 0.87 for holes, against 0.92. Without silica, both were about twice as far off as predicting no change. Against internal photoemission, the conduction edges of insulators other than silica lay 0.5 eV too low on silicon, on average, and 0.5 eV too high on germanium. Barriers for holes were 0.7 eV too high on average, and Al₂O₃'s and HfO₂'s on silicon 0.9 to 2.3 eV too high. Nine of the alloy channels weren't compared, SiGe among them. The channel's gap, which the barrier for electrons subtracts, is unchecked, as are the density, the permittivity and the bonds.", "properties": {}}, "caveats": ["The potential feels no long-range field, and it sets where the ions near the interface end up, and so the interface's dipole. Melting eight pairs again in r²SCAN moved their mean barriers by up to 0.7 eV, and the standard errors leave that out.", "A stack has a gap if r²SCAN gives it over 0.3 eV at its one k-point. The others are averaged in, and the mean is unsound if they are the majority.", "By our own rule, a cell is partly crystallised if its cations' strongest Bragg peak is over half a perfect crystal's. Glassy ones have 0.15 to 0.4 of it, and some lie between.", "The hybrid's gaps of these glasses can miss those of real films by about 2 eV either way. Silica's is 9.9 eV against a measured 8.9 (Afanas'ev and Stesmans, 2000)."], "this_stack": {"electron_barrier_ev": 2.467, "hole_barrier_ev": 2.149, "r2scan_gap_at_one_k_point_ev": 1.435}, "mean_of_all_stacks": {"electron_barrier_ev": 2.414, "hole_barrier_ev": 2.2, "percent_with_a_gap": 100.0}, "partly_crystallised": false, "strongest_bragg_peak_of_the_cations": 0.202, "mean_atom_of_the_channel_faces": {"bonds_to_insulator_anions": 2.0, "bonds_to_insulator_cations": 0.312, "bonds_along_the_face": 0.0, "share_with_under_four_bonds": 0.062}, "largest_force_left_ev_angstrom": 0.358, "quench_ps": 13.8, "structure_from_learned_potential": {"lattice_angstrom": [[11.782, 0.0, 0.0], [0.0, 11.782, 0.0], [0.0, 0.0, 32.627]], "sites_fractional": [["Ga", 0.0393, 0.0006, 0.4681], ["In", 0.2283, 0.2327, 0.4546], ["Ga", 0.0141, 0.5092, 0.4575], ["In", 0.2127, 0.7086, 0.4441], ["Ga", 0.5066, 0.985, 0.4399], ["In", 0.7742, 0.261, 0.4434], ["Ga", 0.5322, 0.5037, 0.4578], ["In", 0.7297, 0.7078, 0.4612], ["As", 0.1212, 0.3791, 0.4081], ["As", 0.3812, 0.1222, 0.4071], ["As", 0.1127, 0.8805, 0.4089], ["As", 0.3977, 0.625, 0.4091], ["As", 0.6137, 0.3734, 0.406], ["As", 0.9058, 0.1237, 0.4061], ["As", 0.6316, 0.8568, 0.4066], ["As", 0.8861, 0.626, 0.4102], ["Ga", 0.0019, 0.255, 0.3608], ["In", 0.247, 0.9958, 0.3606], ["Ga", 0.9953, 0.7528, 0.3629], ["In", 0.258, 0.5027, 0.3626], ["Ga", 0.4999, 0.2499, 0.3606], ["In", 0.7586, 0.0076, 0.3622], ["Ga", 0.4984, 0.7492, 0.3606], ["In", 0.7523, 0.5036, 0.362], ["As", 0.1151, 0.125, 0.316], ["As", 0.385, 0.375, 0.316], ["As", 0.1151, 0.625, 0.316], ["As", 0.385, 0.875, 0.316], ["As", 0.6151, 0.125, 0.316], ["As", 0.885, 0.375, 0.316], ["As", 0.6151, 0.625, 0.316], ["As", 0.885, 0.875, 0.316], ["Ga", 0.0, 0.0, 0.2708], ["In", 0.25, 0.25, 0.2708], ["Ga", 0.0, 0.5, 0.2708], ["In", 0.25, 0.75, 0.2708], ["Ga", 0.5, 0.0, 0.2708], ["In", 0.75, 0.25, 0.2708], ["Ga", 0.5, 0.5, 0.2708], ["In", 0.75, 0.75, 0.2708], ["As", 0.1151, 0.375, 0.2257], ["As", 0.385, 0.125, 0.2257], ["As", 0.1151, 0.875, 0.2257], ["As", 0.385, 0.625, 0.2257], ["As", 0.6151, 0.375, 0.2257], ["As", 0.885, 0.125, 0.2257], ["As", 0.6151, 0.875, 0.2257], ["As", 0.885, 0.625, 0.2257], ["Ga", 0.0, 0.25, 0.1805], ["In", 0.25, 0.0, 0.1805], ["Ga", 0.0, 0.75, 0.1805], ["In", 0.25, 0.5, 0.1805], ["Ga", 0.5, 0.25, 0.1805], ["In", 0.75, 0.0, 0.1805], ["Ga", 0.5, 0.75, 0.1805], ["In", 0.75, 0.5, 0.1805], ["As", 0.1151, 0.125, 0.1354], ["As", 0.385, 0.375, 0.1354], ["As", 0.1151, 0.625, 0.1354], ["As", 0.385, 0.875, 0.1354], ["As", 0.6151, 0.125, 0.1354], ["As", 0.885, 0.375, 0.1354], ["As", 0.6151, 0.625, 0.1354], ["As", 0.885, 0.875, 0.1354], ["Ga", 0.9946, 0.0026, 0.0901], ["In", 0.2471, 0.2573, 0.0892], ["Ga", 0.997, 0.5007, 0.0917], ["In", 0.2455, 0.7551, 0.0894], ["Ga", 0.5021, 0.0, 0.0915], ["In", 0.7541, 0.2468, 0.0879], ["Ga", 0.4978, 0.5047, 0.088], ["In", 0.7477, 0.749, 0.0875], ["As", 0.1128, 0.3912, 0.0433], ["As", 0.3886, 0.1264, 0.0487], ["As", 0.1061, 0.8802, 0.0455], ["As", 0.3813, 0.6413, 0.0385], ["As", 0.6092, 0.37, 0.0434], ["As", 0.8913, 0.1233, 0.0388], ["As", 0.611, 0.8824, 0.0409], ["As", 0.8807, 0.6088, 0.0428], ["Ga", 0.042, 0.2358, 0.9982], ["In", 0.2415, 0.0236, 0.0037], ["Ga", 0.9899, 0.7462, 0.0013], ["In", 0.2081, 0.5557, 0.9985], ["Ga", 0.5056, 0.2324, 0.999], ["In", 0.7193, 0.0315, 0.9935], ["Ga", 0.4546, 0.8058, 0.995], ["In", 0.757, 0.4624, 0.9953], ["O", 0.2613, 0.0797, 0.5671], ["O", 0.9916, 0.4521, 0.6953], ["N", 0.2608, 0.6112, 0.5654], ["N", 0.7801, 0.4067, 0.8473], ["O", 0.2234, 0.479, 0.9425], ["Zr", 0.0435, 0.8177, 0.7382], ["O", 0.8623, 0.3842, 0.757], ["O", 0.0437, 0.6516, 0.729], ["O", 0.9406, 0.0709, 0.895], ["O", 0.4521, 0.06, 0.8927], ["Zr", 0.8572, 0.112, 0.6139], ["O", 0.3403, 0.9083, 0.8322], ["O", 0.0966, 0.143, 0.4842], ["Zr", 0.1392, 0.7346, 0.5338], ["Mg", 0.7779, 0.0208, 0.7883], ["O", 0.4525, 0.4713, 0.691], ["O", 0.7401, 0.0043, 0.5585], ["O", 0.1125, 0.3094, 0.5556], ["O", 0.7022, 0.0111, 0.7371], ["Zr", 0.544, 0.8012, 0.6518], ["O", 0.9075, 0.1207, 0.8016], ["Mg", 0.4213, 0.3542, 0.5384], ["O", 0.2171, 0.1996, 0.8882], ["O", 0.02, 0.2272, 0.7285], ["Zr", 0.9974, 0.481, 0.8463], ["Mg", 0.9267, 0.9118, 0.9274], ["O", 0.7305, 0.6683, 0.7996], ["O", 0.7313, 0.8027, 0.6806], ["O", 0.8926, 0.0128, 0.487], ["Zr", 0.1666, 0.8362, 0.8508], ["Zr", 0.6938, 0.9814, 0.8714], ["Zr", 0.3354, 0.2082, 0.7639], ["O", 0.058, 0.5206, 0.6109], ["Zr", 0.1132, 0.1688, 0.588], ["Zr", 0.643, 0.6009, 0.5662], ["O", 0.1097, 0.6905, 0.9667], ["Zr", 0.701, 0.7517, 0.9408], ["O", 0.4863, 0.2091, 0.7239], ["O", 0.5056, 0.4994, 0.561], ["O", 0.5279, 0.567, 0.8378], ["N", 0.6136, 0.1482, 0.9681], ["Zr", 0.0279, 0.2448, 0.7929], ["O", 0.1915, 0.2206, 0.6399], ["Zr", 0.543, 0.1048, 0.6174], ["Zr", 0.2776, 0.3215, 0.928], ["Zr", 0.4704, 0.4699, 0.6256], ["Zr", 0.6144, 0.882, 0.544], ["N", 0.4058, 0.1194, 0.8066], ["Mg", 0.7328, 0.1799, 0.5436], ["O", 0.6009, 0.988, 0.6575], ["O", 0.9094, 0.5515, 0.8989], ["O", 0.9413, 0.7849, 0.5768], ["Mg", 0.3489, 0.2492, 0.6368], ["O", 0.5005, 0.1987, 0.5589], ["Mg", 0.0138, 0.6714, 0.9142], ["O", 0.5117, 0.983, 0.4966], ["O", 0.8412, 0.3655, 0.6416], ["O", 0.7045, 0.5714, 0.7301], ["O", 0.7799, 0.3756, 0.9356], ["N", 0.3752, 0.8524, 0.651], ["O", 0.716, 0.1618, 0.884], ["O", 0.059, 0.8786, 0.5096], ["O", 0.2073, 0.8527, 0.729], ["Mg", 0.1922, 0.8354, 0.9414], ["O", 0.5738, 0.8138, 0.7833], ["O", 0.0313, 0.8245, 0.8878], ["O", 0.7507, 0.8173, 0.5132], ["Zr", 0.7501, 0.5116, 0.8963], ["O", 0.7917, 0.5242, 0.5593], ["Zr", 0.4876, 0.9567, 0.803], ["Zr", 0.8966, 0.9228, 0.5372], ["Zr", 0.0474, 0.5951, 0.6669], ["O", 0.6993, 0.186, 0.6044], ["N", 0.4602, 0.6494, 0.6281], ["Zr", 0.4005, 0.094, 0.5314], ["Mg", 0.898, 0.4783, 0.6031], ["N", 0.1789, 0.1789, 0.9726], ["O", 0.5295, 0.7262, 0.7062], ["O", 0.3951, 0.3714, 0.7741], ["Mg", 0.68, 0.324, 0.6364], ["O", 0.2745, 0.75, 0.8937], ["Zr", 0.3118, 0.9523, 0.6994], ["Zr", 0.0994, 0.1201, 0.6858], ["O", 0.3272, 0.4281, 0.8737], ["O", 0.6369, 0.0638, 0.8179], ["O", 0.0454, 0.8077, 0.8006], ["Zr", 0.2779, 0.08, 0.8476], ["Zr", 0.7569, 0.4909, 0.7898], ["Mg", 0.1844, 0.4488, 0.5819], ["O", 0.6943, 0.5861, 0.9556], ["Zr", 0.1035, 0.0934, 0.923], ["O", 0.5426, 0.3082, 0.8648], ["O", 0.0741, 0.4114, 0.7948], ["O", 0.9861, 0.3006, 0.8576], ["O", 0.1092, 0.593, 0.8678], ["Mg", 0.058, 0.8924, 0.6187], ["O", 0.5255, 0.7317, 0.539], ["Mg", 0.4091, 0.8891, 0.9025], ["Zr", 0.5365, 0.1916, 0.9139], ["O", 0.8604, 0.6031, 0.6453], ["Mg", 0.3011, 0.9694, 0.6107], ["O", 0.9999, 0.0194, 0.58], ["O", 0.3379, 0.382, 0.5966], ["Mg", 0.8793, 0.7525, 0.8079], ["Zr", 0.4543, 0.4218, 0.8327], ["Zr", 0.8796, 0.3085, 0.6984], ["Zr", 0.8218, 0.9642, 0.6982], ["Mg", 0.3971, 0.6264, 0.6947], ["Zr", 0.5436, 0.3639, 0.7285], ["Mg", 0.7421, 0.5158, 0.6749], ["O", 0.1272, 0.9996, 0.8332], ["O", 0.1894, 0.1955, 0.7999], ["O", 0.0043, 0.7715, 0.6597], ["O", 0.1683, 0.9885, 0.6519], ["O", 0.563, 0.8758, 0.8617], ["Zr", 0.6818, 0.7406, 0.7422], ["Zr", 0.8431, 0.7656, 0.6285], ["Mg", 0.9909, 0.2651, 0.5147], ["O", 0.4043, 0.4777, 0.492], ["Zr", 0.3888, 0.6245, 0.5259], ["O", 0.6441, 0.493, 0.624], ["Zr", 0.8666, 0.2507, 0.8991], ["O", 0.8181, 0.9136, 0.8361], ["Zr", 0.2936, 0.7096, 0.6207], ["O", 0.3461, 0.2325, 0.5023], ["O", 0.6749, 0.7684, 0.5974], ["O", 0.9235, 0.3977, 0.4831], ["Mg", 0.9991, 0.5046, 0.7533], ["O", 0.5353, 0.7936, 0.9459], ["O", 0.2481, 0.1154, 0.7178], ["O", 0.2308, 0.6225, 0.6681], ["O", 0.4428, 0.9705, 0.7388], ["N", 0.0987, 0.6195, 0.4858], ["O", 0.8588, 0.9448, 0.6357], ["O", 0.4878, 0.9752, 0.5769], ["O", 0.7506, 0.9307, 0.9303], ["O", 0.9932, 0.9815, 0.7115], ["O", 0.6192, 0.3734, 0.7853], ["O", 0.0697, 0.9553, 0.9566], ["N", 0.6505, 0.567, 0.4907], ["Mg", 0.2579, 0.5769, 0.8929], ["O", 0.7134, 0.2885, 0.5011], ["O", 0.9205, 0.5761, 0.8032], ["O", 0.2281, 0.9699, 0.8999], ["Mg", 0.7747, 0.4438, 0.5074], ["O", 0.5151, 0.2883, 0.6384], ["O", 0.8868, 0.7662, 0.9571], ["Mg", 0.6032, 0.7185, 0.8362], ["O", 0.8953, 0.2046, 0.56], ["O", 0.9774, 0.2411, 0.945], ["Mg", 0.563, 0.0615, 0.7128], ["O", 0.9968, 0.1795, 0.6384], ["O", 0.1953, 0.8293, 0.5886], ["O", 0.3922, 0.0896, 0.6446], ["O", 0.2892, 0.7583, 0.5027], ["Mg", 0.6681, 0.2541, 0.8304], ["O", 0.6946, 0.3542, 0.6981], ["O", 0.3334, 0.8859, 0.9717], ["O", 0.7112, 0.6914, 0.8855], ["N", 0.4276, 0.2875, 0.9509], ["O", 0.8493, 0.8293, 0.7494], ["Mg", 0.9647, 0.002, 0.8396], ["O", 0.8208, 0.1376, 0.6794]]}, "structure_after_r2scan": {"lattice_angstrom": [[11.782, 0.0, 0.0], [0.0, 11.782, 0.0], [0.0, 0.0, 32.627]], "sites_fractional": [["Ga", 0.0221, 0.0191, 0.4684], ["In", 0.2336, 0.2348, 0.4539], ["Ga", 0.012, 0.5157, 0.4569], ["In", 0.2113, 0.7112, 0.4435], ["Ga", 0.5068, 0.988, 0.4411], ["In", 0.7852, 0.2724, 0.4432], ["Ga", 0.5298, 0.5065, 0.4582], ["In", 0.7279, 0.7072, 0.4623], ["As", 0.121, 0.3806, 0.4087], ["As", 0.382, 0.1225, 0.4064], ["As", 0.107, 0.8827, 0.41], ["As", 0.3964, 0.6267, 0.409], ["As", 0.6145, 0.3739, 0.407], ["As", 0.9054, 0.1242, 0.4061], ["As", 0.6284, 0.8562, 0.4075], ["As", 0.8846, 0.6299, 0.4102], ["Ga", 0.0053, 0.2553, 0.3609], ["In", 0.2453, 0.9934, 0.3613], ["Ga", 0.9969, 0.7547, 0.3628], ["In", 0.2577, 0.5022, 0.3627], ["Ga", 0.501, 0.2503, 0.3606], ["In", 0.7566, 0.0053, 0.3629], ["Ga", 0.498, 0.75, 0.3604], ["In", 0.7525, 0.5042, 0.3625], ["As", 0.1151, 0.125, 0.316], ["As", 0.385, 0.375, 0.316], ["As", 0.1151, 0.625, 0.316], ["As", 0.385, 0.875, 0.316], ["As", 0.6151, 0.125, 0.316], ["As", 0.885, 0.375, 0.316], ["As", 0.6151, 0.625, 0.316], ["As", 0.885, 0.875, 0.316], ["Ga", 0.0, 0.0, 0.2708], ["In", 0.25, 0.25, 0.2708], ["Ga", 0.0, 0.5, 0.2708], ["In", 0.25, 0.75, 0.2708], ["Ga", 0.5, 0.0, 0.2708], ["In", 0.75, 0.25, 0.2708], ["Ga", 0.5, 0.5, 0.2708], ["In", 0.75, 0.75, 0.2708], ["As", 0.1151, 0.375, 0.2257], ["As", 0.385, 0.125, 0.2257], ["As", 0.1151, 0.875, 0.2257], ["As", 0.385, 0.625, 0.2257], ["As", 0.6151, 0.375, 0.2257], ["As", 0.885, 0.125, 0.2257], ["As", 0.6151, 0.875, 0.2257], ["As", 0.885, 0.625, 0.2257], ["Ga", 0.0, 0.25, 0.1805], ["In", 0.25, 0.0, 0.1805], ["Ga", 0.0, 0.75, 0.1805], ["In", 0.25, 0.5, 0.1805], ["Ga", 0.5, 0.25, 0.1805], ["In", 0.75, 0.0, 0.1805], ["Ga", 0.5, 0.75, 0.1805], ["In", 0.75, 0.5, 0.1805], ["As", 0.1151, 0.125, 0.1354], ["As", 0.385, 0.375, 0.1354], ["As", 0.1151, 0.625, 0.1354], ["As", 0.385, 0.875, 0.1354], ["As", 0.6151, 0.125, 0.1354], ["As", 0.885, 0.375, 0.1354], ["As", 0.6151, 0.625, 0.1354], ["As", 0.885, 0.875, 0.1354], ["Ga", 0.9966, 0.9985, 0.0905], ["In", 0.2512, 0.2527, 0.0892], ["Ga", 0.998, 0.4983, 0.0907], ["In", 0.2491, 0.75, 0.0892], ["Ga", 0.5044, 0.9985, 0.0916], ["In", 0.7543, 0.2453, 0.0878], ["Ga", 0.4975, 0.5061, 0.0886], ["In", 0.7534, 0.7424, 0.0869], ["As", 0.1146, 0.3811, 0.0449], ["As", 0.3882, 0.1191, 0.0477], ["As", 0.1022, 0.8686, 0.0461], ["As", 0.3808, 0.631, 0.0386], ["As", 0.6083, 0.3727, 0.046], ["As", 0.8891, 0.1143, 0.0415], ["As", 0.6143, 0.8787, 0.043], ["As", 0.875, 0.5948, 0.0408], ["Ga", 0.0332, 0.2273, 0.0012], ["In", 0.2367, 0.0072, 0.0063], ["Ga", 0.9919, 0.7297, 0.0015], ["In", 0.2088, 0.5369, 0.9977], ["Ga", 0.5077, 0.2334, 0.0023], ["In", 0.7238, 0.0214, 0.9933], ["Ga", 0.4625, 0.7946, 0.9985], ["In", 0.7439, 0.4431, 0.9884], ["O", 0.2508, 0.0802, 0.565], ["O", 0.0066, 0.4448, 0.6932], ["N", 0.2613, 0.6194, 0.5634], ["N", 0.7877, 0.4123, 0.8417], ["O", 0.245, 0.4701, 0.9411], ["Zr", 0.0479, 0.8134, 0.7357], ["O", 0.852, 0.412, 0.7487], ["O", 0.0517, 0.6454, 0.7291], ["O", 0.9495, 0.0804, 0.9077], ["O", 0.5377, 0.0569, 0.9085], ["Zr", 0.8492, 0.1109, 0.6159], ["O", 0.3092, 0.9132, 0.8241], ["O", 0.0964, 0.1531, 0.4834], ["Zr", 0.1446, 0.7388, 0.5329], ["Mg", 0.773, 0.0073, 0.7914], ["O", 0.4548, 0.4818, 0.6928], ["O", 0.7489, 0.0011, 0.5614], ["O", 0.119, 0.3169, 0.5541], ["O", 0.6966, 0.9696, 0.7401], ["Zr", 0.5446, 0.8069, 0.6507], ["O", 0.8923, 0.1268, 0.8031], ["Mg", 0.412, 0.3612, 0.5397], ["O", 0.2275, 0.1995, 0.8905], ["O", 0.0129, 0.2251, 0.7294], ["Zr", 0.9722, 0.4657, 0.8468], ["Mg", 0.93, 0.8978, 0.9262], ["O", 0.737, 0.6905, 0.7995], ["O", 0.7344, 0.8024, 0.6809], ["O", 0.885, 0.0445, 0.4963], ["Zr", 0.1525, 0.834, 0.8498], ["Zr", 0.672, 0.9846, 0.8755], ["Zr", 0.3579, 0.1859, 0.7632], ["O", 0.0567, 0.5292, 0.6096], ["Zr", 0.0974, 0.1741, 0.5864], ["Zr", 0.6423, 0.6038, 0.5673], ["O", 0.1106, 0.6707, 0.9677], ["Zr", 0.7085, 0.7444, 0.942], ["O", 0.5072, 0.1994, 0.7255], ["O", 0.5028, 0.5056, 0.5616], ["O", 0.5785, 0.5499, 0.842], ["N", 0.6436, 0.1712, 0.9793], ["Zr", 0.0312, 0.2318, 0.7922], ["O", 0.1855, 0.2227, 0.6367], ["Zr", 0.5401, 0.1104, 0.6197], ["Zr", 0.3113, 0.3308, 0.9172], ["Zr", 0.468, 0.475, 0.6272], ["Zr", 0.6155, 0.8888, 0.5433], ["N", 0.411, 0.12, 0.8151], ["Mg", 0.7843, 0.1495, 0.5305], ["O", 0.592, 0.9874, 0.659], ["O", 0.8838, 0.5405, 0.8993], ["O", 0.9402, 0.7854, 0.5798], ["Mg", 0.3438, 0.2505, 0.6286], ["O", 0.4665, 0.21, 0.5683], ["Mg", 0.0013, 0.6537, 0.9133], ["O", 0.5154, 0.9901, 0.4974], ["O", 0.8451, 0.3584, 0.6386], ["O", 0.6918, 0.5906, 0.731], ["O", 0.7308, 0.3593, 0.9282], ["N", 0.3734, 0.8579, 0.6485], ["O", 0.7367, 0.1594, 0.8825], ["O", 0.0474, 0.8844, 0.5066], ["O", 0.2119, 0.8518, 0.726], ["Mg", 0.2075, 0.806, 0.943], ["O", 0.5548, 0.8052, 0.7852], ["O", 0.0061, 0.8018, 0.8816], ["O", 0.7537, 0.822, 0.5122], ["Zr", 0.7215, 0.5082, 0.8891], ["O", 0.7913, 0.5274, 0.5599], ["Zr", 0.4745, 0.9486, 0.8052], ["Zr", 0.9014, 0.9148, 0.5392], ["Zr", 0.0513, 0.5933, 0.6674], ["O", 0.6959, 0.1852, 0.6058], ["N", 0.4587, 0.6537, 0.6291], ["Zr", 0.3948, 0.0991, 0.5334], ["Mg", 0.8972, 0.4819, 0.604], ["N", 0.1567, 0.1504, 0.9769], ["O", 0.5253, 0.7468, 0.7065], ["O", 0.4025, 0.354, 0.7732], ["Mg", 0.6807, 0.331, 0.6339], ["O", 0.246, 0.735, 0.8894], ["Zr", 0.3112, 0.9569, 0.6972], ["Zr", 0.1018, 0.1254, 0.6855], ["O", 0.3498, 0.4369, 0.8681], ["O", 0.6292, 0.0475, 0.8185], ["O", 0.0607, 0.8021, 0.7984], ["Zr", 0.2668, 0.0801, 0.8453], ["Zr", 0.7559, 0.5125, 0.7866], ["Mg", 0.182, 0.4576, 0.5808], ["O", 0.6871, 0.5777, 0.9534], ["Zr", 0.126, 0.0694, 0.9228], ["O", 0.5613, 0.3074, 0.8631], ["O", 0.057, 0.3959, 0.7948], ["O", 0.9866, 0.2878, 0.8614], ["O", 0.0918, 0.5552, 0.8742], ["Mg", 0.0542, 0.8929, 0.6211], ["O", 0.5272, 0.7388, 0.5394], ["Mg", 0.4362, 0.9162, 0.916], ["Zr", 0.5893, 0.2162, 0.9221], ["O", 0.8604, 0.6007, 0.6484], ["Mg", 0.2902, 0.9748, 0.6101], ["O", 0.9958, 0.0159, 0.5817], ["O", 0.3338, 0.3959, 0.5974], ["Mg", 0.8904, 0.7605, 0.813], ["Zr", 0.482, 0.4128, 0.8277], ["Zr", 0.8805, 0.316, 0.6965], ["Zr", 0.8319, 0.964, 0.7001], ["Mg", 0.399, 0.6374, 0.6954], ["Zr", 0.5455, 0.3617, 0.7248], ["Mg", 0.7301, 0.5293, 0.6774], ["O", 0.1029, 0.0057, 0.8513], ["O", 0.1914, 0.1744, 0.7969], ["O", 0.0027, 0.7727, 0.6633], ["O", 0.167, 0.9891, 0.6532], ["O", 0.5404, 0.8731, 0.8633], ["Zr", 0.6792, 0.7616, 0.744], ["Zr", 0.8409, 0.7636, 0.6314], ["Mg", 0.0003, 0.2786, 0.5134], ["O", 0.4015, 0.4819, 0.4922], ["Zr", 0.3918, 0.6303, 0.5249], ["O", 0.6433, 0.4998, 0.6239], ["Zr", 0.8779, 0.2483, 0.9063], ["O", 0.815, 0.9192, 0.8416], ["Zr", 0.2938, 0.7147, 0.6203], ["O", 0.3515, 0.2359, 0.5013], ["O", 0.6766, 0.7669, 0.5985], ["O", 0.9197, 0.4018, 0.4812], ["Mg", 0.0003, 0.5016, 0.753], ["O", 0.5438, 0.7958, 0.9498], ["O", 0.2501, 0.1202, 0.7169], ["O", 0.2324, 0.6263, 0.6673], ["O", 0.4315, 0.9906, 0.7426], ["N", 0.0976, 0.6231, 0.4861], ["O", 0.8598, 0.9442, 0.6383], ["O", 0.4975, 0.9848, 0.5764], ["O", 0.754, 0.9275, 0.9328], ["O", 0.0007, 0.9853, 0.712], ["O", 0.6216, 0.3827, 0.7816], ["O", 0.0875, 0.9208, 0.9492], ["N", 0.6481, 0.5669, 0.492], ["Mg", 0.2465, 0.5673, 0.8894], ["O", 0.7275, 0.2798, 0.5024], ["O", 0.9206, 0.5787, 0.8026], ["O", 0.2734, 0.9798, 0.9024], ["Mg", 0.7717, 0.4419, 0.5092], ["O", 0.5117, 0.298, 0.6425], ["O", 0.889, 0.7552, 0.9581], ["Mg", 0.6066, 0.7234, 0.8374], ["O", 0.916, 0.2087, 0.5625], ["O", 0.9482, 0.286, 0.9582], ["Mg", 0.5711, 0.0486, 0.7154], ["O", 0.9898, 0.1759, 0.6406], ["O", 0.189, 0.8317, 0.5884], ["O", 0.3852, 0.0933, 0.6436], ["O", 0.2904, 0.7657, 0.5013], ["Mg", 0.6972, 0.2594, 0.83], ["O", 0.6952, 0.3642, 0.6949], ["O", 0.3405, 0.8735, 0.9743], ["O", 0.7093, 0.6979, 0.8859], ["N", 0.4453, 0.2865, 0.9503], ["O", 0.865, 0.8333, 0.7499], ["Mg", 0.9407, 0.0272, 0.8491], ["O", 0.8112, 0.1328, 0.6831]]}, "definitions": "The barrier for holes is the channel's valence edge less the insulator's, and that for electrons is the insulator's conduction edge less the channel's. By our own rule, the glass's valence edge passes over one filled level for every 20 anions, which in oxides usually puts it 0.2 to 0.7 eV under the highest, and with nitrogen can put it further. Its conduction edge passes over up to as many empty levels that are spread over fewer than ten atoms.", "run_times": ["r²SCAN and HSE06 on the channel's crystal in our DFT code (8 atoms): 279 s on 16 vCPUs (AMD EPYC).", "melt, quench and vibrations of the glass with PET-MAD, 6 runs (109 atoms): 969 to 1,098 s each on 4 vCPUs (Intel Xeon).", "r²SCAN relaxation of the glass in our DFT code, 6 runs (109 atoms): 241 to 505 s each on 16 vCPUs (AMD EPYC, Intel Xeon).", "levels of the glass in our DFT code, once with HSE06 and twice with dielectric-dependent PBE0, 6 runs (109 atoms): 255 to 467 s each on 16 vCPUs (AMD EPYC, Intel Xeon).", "melt and quench of the insulator on the channel with PET-MAD, 10 runs (251 atoms): 549 to 1,297 s each on 16 vCPUs (AMD EPYC, Intel Xeon).", "r²SCAN relaxation of the stack in our DFT code, 10 runs (251 atoms): 328 to 954 s each on 16 vCPUs (AMD EPYC, Intel Xeon)."]}